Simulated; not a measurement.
{"material": "amorphous Fe₆₈Zr₂₀Co₁₂", "nominal_atomic_percent": {"Co": 12.0, "Fe": 68.0, "Zr": 20.0}, "how_its_cells_were_made": "The learned potential PET-OMat-S 1.0 cooled 4 melts of about 100 atoms (starting temperature 1500 to 1600 K) at 12 to 13 K/ps, with its pressure corrected to DFT's, to 45% of their starting temperature, and then to 300 K in a few ps. VASP, in r²SCAN at one k-point, with collinear spin from a ferromagnetic start, then relaxed each glass's atoms and volume at 0 K. So fast a quench leaves more disorder than a real glass has, and the composition may really crystallise or unmix.", "cell": "Number 3 of 4. One cell's values scatter about the glass's.", "atoms_in_the_cell": {"Co": 12, "Fe": 68, "Zr": 20}, "structure": {"method": "A learned potential's quench, relaxed in r²SCAN by VASP.", "cubic_cell_side_angstrom": 11.171, "positions_angstrom": {"Co": [[0.72, 2.42, 1.98], [2.71, 3.22, 3.35], [1.94, 4.92, 10.02], [8.8, 7.8, 6.5], [9.99, 4.12, 4.7], [8.97, 5.51, 2.75], [8.97, 8.1, 10.77], [0.65, 1.8, 7.85], [4.31, 5.9, 5.94], [2.97, 1.39, 8.37], [10.39, 7.0, 1.31], [1.66, 9.33, 4.07]], "Fe": [[10.02, 7.89, 8.52], [0.14, 8.53, 10.62], [9.5, 2.39, 8.0], [6.44, 4.63, 6.24], [10.88, 6.13, 5.53], [7.9, 1.01, 4.53], [0.01, 3.87, 9.14], [2.82, 2.12, 5.8], [8.01, 7.84, 1.86], [6.39, 7.13, 6.85], [2.4, 4.22, 1.07], [1.06, 8.94, 8.37], [1.87, 7.03, 4.64], [10.5, 6.02, 10.06], [6.89, 2.19, 11.0], [0.69, 2.53, 4.52], [5.2, 0.89, 0.83], [9.77, 9.56, 1.43], [8.29, 3.06, 6.01], [8.27, 0.89, 9.55], [4.21, 0.27, 6.7], [6.55, 5.76, 1.82], [3.05, 1.85, 1.38], [5.87, 10.15, 2.9], [7.83, 6.53, 9.32], [1.67, 2.38, 10.38], [10.57, 1.61, 10.06], [2.9, 7.62, 9.28], [8.6, 5.81, 0.36], [0.1, 3.7, 6.61], [7.85, 0.73, 7.06], [4.46, 3.65, 5.02], [8.1, 3.64, 1.34], [3.68, 5.51, 8.22], [6.58, 4.74, 10.78], [1.36, 6.58, 0.35], [8.49, 5.79, 5.16], [3.69, 10.44, 4.62], [2.72, 7.4, 2.2], [9.01, 10.04, 5.59], [2.19, 4.67, 5.53], [3.16, 10.15, 8.68], [10.07, 1.44, 5.79], [6.63, 7.51, 11.04], [4.56, 3.18, 7.43], [8.83, 3.56, 10.15], [5.33, 7.99, 1.86], [10.79, 4.04, 0.54], [5.15, 9.33, 8.02], [3.28, 0.36, 10.64], [7.06, 2.87, 8.33], [4.18, 8.22, 4.0], [5.32, 3.47, 1.53], [2.03, 0.8, 3.51], [9.7, 2.69, 2.95], [1.17, 0.01, 9.37], [2.4, 9.07, 10.97], [4.81, 9.26, 10.5], [0.13, 8.52, 6.14], [0.83, 8.69, 1.92], [9.24, 1.32, 0.86], [5.35, 7.22, 8.97], [6.06, 1.95, 6.05], [2.21, 3.6, 7.97], [6.06, 5.01, 8.51], [9.79, 10.38, 10.37], [8.13, 9.97, 3.28], [7.25, 1.38, 2.22]], "Zr": [[10.05, 8.0, 3.81], [6.69, 7.24, 4.2], [0.66, 5.2, 2.98], [6.29, 10.03, 5.64], [4.04, 5.53, 3.25], [7.23, 10.3, 0.49], [4.85, 1.4, 3.61], [5.62, 0.57, 8.97], [3.33, 8.28, 6.55], [1.04, 6.19, 7.79], [3.48, 10.14, 1.96], [7.58, 9.21, 8.6], [4.18, 6.22, 0.07], [1.48, 10.99, 6.24], [9.05, 5.13, 7.65], [4.28, 3.17, 10.17], [0.79, 0.08, 0.81], [7.03, 3.77, 3.78], [10.14, 10.76, 7.87], [10.57, 0.03, 3.57]]}}, "density": {"method": "The volume that VASP's r²SCAN gave after the learned potential's quench.", "known_error": "Against 31 measured amorphous metals it was 3% high on average, and its root-mean-square error in a change was 9%.", "g_per_cm3": 7.54}}